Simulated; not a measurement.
{"formula": "Zr2AlSi", "space_group": "Amm2", "property": "orbital make-up of the electronic states", "method": {"name": "r²SCAN, with Löwdin's projections of the states", "program": "our DFT code", "known_error": "In our tests on 61 crystals, our DFT code and VASP agreed within 0.05 eV on a centre and 1 point on a share nine times in ten, but another choice of orbitals often changes a share by 10 to 60% of itself, and typically moves a centre by 0.1 eV, or by 0.3 for an early metal's d and 0.7 for a metal's p."}, "notes": ["Our DFT code projects the states on free atoms' orbitals, made orthogonal by Löwdin's method, and our own script averages over energy, so counts and shares are approximate.", "A shell's centre is the mean energy of the middle 80% of its filled states, over all its element's atoms, and its marks are the means around their 10% and 90% points. Its count includes its share of the bonds, so a formally empty shell has one too.", "Energies are from the Fermi level, and states are counted down to −17 eV. A shell may have gaps between its marks, so its centre is a mean and needn't be a level. Weight in a distant band can pull a mark far out, and the centre too.", "Densities of states are of both spins, and are converged to about 5%, except beside narrow peaks and in dips. Those at the Fermi level are averaged over about 0.1 eV, so beside a steep edge they take in its tail.", "The rest of the states lies in shells that aren't named, such as most elements' outer s, or in no orbital, as between the atoms. Most metals' empty p shells aren't projected on, so their neighbours' counts and shares take in part of that weight."], "structure": {"cell": {"a": 3.846, "b": 3.835, "c": 10.187}, "sites": [["Zr", "2a", 0, 0, 0], ["Zr", "2b", 0.5, 0, 0.2903], ["Al", "2a", 0, 0, 0.7229], ["Si", "2b", 0.5, 0, 0.5666]], "relaxed_in": "r²SCAN", "starting_structure": "a calculated one from the Materials Project"}, "values": {"filled_shells": {"Zr 4d": {"electrons_per_atom": 3.2, "centre_eV": -1.71, "lower_mark_eV": -5.0, "upper_mark_eV": -0.3}, "Al 3p": {"electrons_per_atom": 2.3, "centre_eV": -2.67, "lower_mark_eV": -7.4, "upper_mark_eV": -0.8}, "Si 3p": {"electrons_per_atom": 3.0, "centre_eV": -3.03, "lower_mark_eV": -5.6, "upper_mark_eV": -1.5}}, "states_at_the_fermi_level_per_eV_per_atom": 0.48, "mean_states_per_eV_per_atom_in_ranges_from_the_fermi_level": {"−1.5 to 0 eV": 0.73, "−0.3 to 0 eV": 0.54, "0 to 0.3 eV": 0.45, "0 to 1.5 eV": 0.41}, "shares_at_the_fermi_level_percent": {"Zr 4d": 85, "Al 3p": 6, "Si 3p": 3, "the rest": 6}, "states_at_the_fermi_level_per_eV_per_atom_of_its_element": {"Zr 4d": 0.82, "Al 3p": 0.12, "Si 3p": 0.065}}, "ground_state": {"method": "r²SCAN", "program": "our DFT code", "energy_above_hull_meV_per_atom": 25, "magnetic_order": "none"}, "notes_on_the_results": {"notes": ["Within 1.5 eV of the Fermi level the density of states, per eV and atom and averaged over about 0.1 eV, is highest (0.88) at −1.20 eV. It stays above half of that from −2.98 to +0.18 eV, which reaches beyond those 1.5 eV. Within 1.5 eV of the Fermi level it is lowest (0.23) at +0.60 eV."]}, "run_times": {"this_property": ["Our DFT code, r²SCAN single point with density of states (4 atoms, 900 k-points, 5,508-point k-mesh for the density of states): 18 s on 16 vCPUs (AMD EPYC)."]}}